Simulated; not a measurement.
{"formula": "C12H12N2O7", "space_group": "P2_12_12", "property": "effective masses", "method": {"name": "r²SCAN+rVV10 without spin–orbit coupling or phonons, as the bare bands' conductivity masses, averaged over each edge's carriers at 300 K", "program": "The DFT code and BoltzTraP2 26.3.1"}, "notes": ["A carrier's mass is the harmonic mean over directions.", "The distance to the next band is the least at one k-point, among the states within 0.1 eV of the edge.", "Values are capped at 50 mₑ. A heavier mass is only rough, and the interpolation's noise can make it far too light.", "Coordinates of k are in the reciprocal axes of the conventional cell.", "The remaining notes are on the crystal's structure and ground state.", "In a crystal of molecules, the gap in r²SCAN+rVV10 was typically 35 to 45% narrower than by G₀W₀ in our tests."], "caution": "Some of these results are doubtful; see the notes after them.", "structure": {"cell": {"a": 7.37, "b": 23.001, "c": 3.553}, "sites": [["C", "4c", 0.0188, 0.3841, 0.0934], ["C", "4c", 0.0015, 0.676, 0.1971], ["C", "4c", 0.1225, 0.5778, 0.1435], ["C", "4c", 0.1931, 0.1524, 0.6097], ["C", "4c", 0.191, 0.4047, -0.0705], ["C", "4c", 0.1724, 0.6923, 0.3517], ["H", "4c", 0.0613, 0.1624, 0.4928], ["H", "4c", 0.0937, 0.9826, 0.3767], ["H", "4c", 0.1148, 0.5322, 0.0671], ["H", "4c", 0.119, 0.0651, 0.6718], ["H", "4c", 0.1967, 0.7366, 0.4394], ["H", "4c", 0.2576, 0.3253, -0.0013], ["O", "2a", 0, 0, 0.5404], ["O", "4c", 0.1276, 0.2879, 0.1505], ["O", "4c", 0.1826, 0.8648, 0.1052], ["O", "4c", 0.2146, 0.4553, 0.8286], ["N", "4c", 0.219, 0.096, 0.7141]], "relaxed_in": "r²SCAN+rVV10", "starting_structure": "a measured one from the Crystallography Open Database"}, "values": {"electron_mass_mₑ": 2.8, "electron_masses_by_direction_mₑ": {"along a": 1.7, "along c": 2.1, "along b": 37}, "electron_density_of_states_mass_mₑ": 3.0, "effective_density_of_conduction_states_at_300_K_per_cm3": 1.3e+20, "conduction_bottom_at": "zone-boundary point k = (0, 0, 0.5)", "distance_to_the_next_conduction_band_eV": 0.0, "hole_mass_mₑ": 3.3, "hole_masses_by_direction_mₑ": {"along c": 1.3, "along a": 6.5, "along b": "over 50"}, "hole_density_of_states_mass_mₑ": 4.4, "effective_density_of_valence_states_at_300_K_per_cm3": 2.3e+20, "valence_top_at": "Γ", "distance_to_the_next_valence_band_eV": 0.0}, "ground_state": {"method": "r²SCAN+rVV10", "program": "dft", "energy_above_hull_meV_per_atom": 173, "magnetic_order": "none"}, "notes_on_the_results": {"notes": ["Holes, whose edge lies at Γ: 1.32 mₑ along c, 6.45 along a and 180 along b, with a harmonic mean of 3.26. Their density-of-states mass, with all bands and valleys, is 4.39 mₑ. At the edge's own wavevector, the next band lies 0.01 eV lower. Among the states within 0.1 eV of the edge, that vertical distance falls to zero.", "The remaining notes are on the crystal's structure and ground state.", "The crystal's relaxation moved far from the starting structure."], "on_the_method": {"known_error": "We have no test on crystals of molecules or on bands as narrow as its holes', whose masses depend strongly on the functional, and whose real carriers often hop as small polarons."}}, "run_times": {"this_property": ["r²SCAN+rVV10 single point with band energies, 5 runs (66 atoms, 21 k-points): from 18 s (bands at 32 k-points) to 97 s (bands at 141 k-points) on 16 vCPUs, summing to 5.5 min.", "BoltzTraP2, band interpolation and Boltzmann transport (66 atoms, 8 bands, 286 irreducible k-points): 4 s on 4 vCPUs (AMD EPYC).", "Together these used 89 vCPU-minutes."]}}